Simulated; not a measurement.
{"formula": "Ta2NbRh3", "space_group": "P4/mmm", "property": "relaxed structure and formation energy", "method": {"name": "r²SCAN", "program": "dft", "known_error": "On alloys and other crystals with few anions or none in our tests, it missed measured formation enthalpies by 0.05 eV per atom and volumes by 1.5% on average. Its competing phases and elements may have used any of our builds. Put on one zero, their energies agreed within 0.13 meV per atom in nine of ten, but about one magnetic run in fifty ended in another state."}, "notes": ["A learned potential took the relaxation's first steps, and DFT finished it. No distortion of lower symmetry was looked for, except any that an order of spins or orbitals brings, so the crystal may be unstable against one.", "The values with spin–orbit coupling rest on a further run, with no atom moved. All the others leave it out.", "The hull is built from a list of measured and predicted phases of these elements, in the same method. Most of those were relaxed by a learned potential and then loosely by DFT, which in a few left the potential's cell as it was.", "In our tests the cohesive energies of 22 transition metals missed by 0.4 eV per atom on average, and a compound carries its elements' errors in proportion.", "The states at the Fermi level are averaged over about 0.1 eV.", "A label such as Rh1 counts that element's sites, in the structure's order.", "The formation energy is relative to bcc Ta, bcc Nb and fcc Rh.", "Our list of phases has no other structure of this formula, so none was compared."], "values": {"formation_energy_eV_per_atom": -0.487, "energy_above_hull_meV_per_atom": 28, "cohesive_energy_eV_per_atom": 6.93, "band_gap_eV": 0.0, "states_at_fermi_level_per_eV_per_atom": 0.73, "unenhanced_sommerfeld_coefficient_mJ_per_K2_per_mol_of_atoms": 1.71, "density_g_per_cm3": 13.53, "volume_Å3_per_atom": 15.62, "magnetic_order": "none", "formation_energy_with_spin_orbit_eV_per_atom": -0.488, "band_gap_with_spin_orbit_eV": 0.0, "states_at_fermi_level_with_spin_orbit_per_eV_per_atom": 0.73, "dimensions_of_bonding": 3, "is_polar": false, "nearest_neighbours_Å": {"Ta–Rh": 2.76, "Nb–Rh": 2.8}, "neighbours": {"Ta": "8 Rh (4 at 2.76 and 4 at 2.78 Å) and 4 Ta at 2.86 Å [cuboctahedron]", "Nb": "8 Rh at 2.80 Å and 4 Nb at 2.86 Å [cuboctahedron]", "Rh1": "8 Ta at 2.78 Å and 4 Rh at 2.86 Å [cuboctahedron]", "Rh2": "4 Ta at 2.76 Å, 4 Nb at 2.80 Å and 4 Rh at 2.86 Å [cuboctahedron]"}, "shortest_distances_of_other_pairs_Å": {"Ta–Nb": 3.83}, "lowest_mixture_of_other_formulas": [{"formula": "TaRh2", "space_group": "I4_1/amd", "share_of_atoms": 0.6, "formation_energy_eV_per_atom": -0.633, "structure_is_from": "our own calculations"}, {"formula": "Ta3Nb3Rh2", "space_group": "Pmm2", "share_of_atoms": 0.333, "formation_energy_eV_per_atom": -0.342, "structure_is_from": "OQMD"}, {"formula": "TaNb5Rh2", "space_group": "P-4m2", "share_of_atoms": 0.067, "formation_energy_eV_per_atom": -0.324, "structure_is_from": "OQMD"}], "energy_above_that_mixture_meV_per_atom": 28}, "structure": {"cell": {"a": 2.855, "c": 11.495}, "sites": [["Ta", "2g", 0, 0, 0.3333], ["Nb", "1a", 0, 0, 0], ["Rh", "1d", 0.5, 0.5, 0.5], ["Rh", "2h", 0.5, 0.5, 0.1691]], "relaxed_in": "r²SCAN", "before_relaxation": {"source": "a calculated one from the Alexandria database", "space_group": "P4/mmm", "cell": {"a": 2.886, "c": 11.514}, "sites": [["Ta", "2g", 0, 0, 0.3337], ["Nb", "1a", 0, 0, 0], ["Rh", "1d", 0.5, 0.5, 0.5], ["Rh", "2h", 0.5, 0.5, 0.1695]]}}, "notes_on_the_results": {"notes": ["No lower state came from starting with parallel or opposed spins."]}, "run_times": {"relaxation_and_ground_state": ["The learned potential PET-MAD, first guess at the structure, which DFT may not use (6 atoms): 13 s on 4 vCPUs (AMD EPYC).", "r²SCAN single point, 13 runs: from 6 s (6 atoms, 324 k-points, light settings) to 44 s (12 atoms, 162 k-points, spin-polarised, light settings) on 4 vCPUs, summing to 3.0 min.", "r²SCAN relaxation (6 atoms, 392 k-points, 4 steps): 10 s on 4 vCPUs (AMD EPYC).", "r²SCAN relaxation (6 atoms, 864 k-points, 5 steps): 5 s on 16 vCPUs (AMD EPYC).", "r²SCAN single point with band energies (6 atoms, 484 k-points, bands at 207 k-points): 19 s on 4 vCPUs (Intel Xeon).", "r²SCAN single point with density of states (6 atoms, 200 k-points, 1,600-point k-mesh for the density of states): 13 s on 4 vCPUs (AMD EPYC).", "r²SCAN+SOC single point with density of states (6 atoms, 200 k-points, 1,600-point k-mesh for the density of states): 16 s on 16 vCPUs (Intel Xeon).", "Together these used 21 vCPU-minutes."]}}